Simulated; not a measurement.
{"formula": "Ag2RhF8", "space_group": "C2/m", "property": "effective masses", "method": {"name": "r²SCAN without spin–orbit coupling or phonons, as the bare bands' conductivity masses, averaged over each edge's carriers at 300 K", "program": "The DFT code and BoltzTraP2 26.3.1", "known_error": "We have no test on magnets or on bands as narrow as its holes', whose masses depend strongly on the functional, and whose real carriers often hop as small polarons."}, "notes": ["A carrier's mass is the harmonic mean over directions.", "The distance to the next band is the least at one k-point, among the states within 0.1 eV of the edge.", "The moments are held in their order, which a real crystal may have lost at 300 K. Another order, even of nearly the same energy, can halve or double a heavy mass.", "Values are capped at 50 mₑ. A heavier mass is only rough, and the interpolation's noise can make it far too light.", "The remaining notes are on the crystal's structure and ground state.", "r²SCAN can choose the wrong magnetic order, or give one to a crystal that really has none."], "caution": "Some of these results are doubtful; see the notes after them.", "values": {"electron_mass_mₑ": 1.8, "electron_masses_by_direction_mₑ": {"at 13° from [101]": 0.76, "at 24° from [10−1]": 3.2, "along b": 17}, "electron_density_of_states_mass_mₑ": 4.2, "effective_density_of_conduction_states_at_300_K_per_cm3": 2.2e+20, "distance_to_the_next_conduction_band_of_its_spin_eV": 0.17, "hole_mass_mₑ": 34, "hole_masses_by_direction_mₑ": {"along b": 25, "at 12° from c": 34, "at 12° from the normal to the bc plane": "over 50"}, "hole_density_of_states_mass_mₑ": 17, "effective_density_of_valence_states_at_300_K_per_cm3": 1.7e+21, "distance_to_the_next_valence_band_of_its_spin_eV": 0.16}, "structure": {"cell": {"a": 9.084, "b": 7.367, "c": 4.537, "beta": 85.44}, "sites": [["Ag", "4i", 0.3629, 0, 0.2609], ["Rh", "2a", 0, 0, 0], ["F", "4i", 0.1331, 0, 0.311], ["F", "4i", 0.4067, 0, 0.7509], ["F", "8j", 0.1215, 0.1823, 0.8142]], "relaxed_in": "r²SCAN", "starting_structure": "a calculated one from the Alexandria database"}, "ground_state": {"method": "r²SCAN", "program": "dft", "energy_above_hull_meV_per_atom": 43, "magnetic_order": "antiferromagnetic"}, "notes_on_the_results": {"notes": ["Holes: 25.2 mₑ along b, 33.5 at 12° from c and 56 at 12° from the normal to the bc plane, with a harmonic mean of 34.3. Their density-of-states mass, with all bands and valleys, is 16.7 mₑ. At the edge's own wavevector, the next band of its spin lies 0.22 eV lower. Among the states within 0.1 eV of the edge, that vertical distance falls to about 0.16 eV.", "The gap of these bands, 0.12 eV, is well under HSE06's, 1.75, so their edges may be other states than the real ones, or have other shapes.", "The magnetic cell is twice as large as the crystal's primitive cell. That folds the bands, so the next band can be the same one, brought from another wavevector.", "The remaining notes are on the crystal's structure and ground state.", "Without a U, the gap in r²SCAN of a compound with moments on an open d shell can be several times too narrow.", "The ground state leaves out spin–orbit coupling, which is strong on Rh, and can change or remove the moments, and with them the order and any gap."]}, "run_times": {"this_property": ["r²SCAN single point with band energies, 6 runs (22 atoms, 294 k-points, spin-polarised): from 30 s (bands at 2 k-points) to 77 s (bands at 320 k-points) on 16 vCPUs (AMD EPYC), summing to 5.5 min.", "BoltzTraP2, band interpolation and Boltzmann transport (22 atoms, 14 bands, 575 irreducible k-points): 9 s on 4 vCPUs (AMD EPYC).", "Together these used 88 vCPU-minutes."]}}